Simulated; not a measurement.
{"formula": "Mn2Am2O7", "space_group": "Fd-3m", "property": "plasma frequency and Fermi velocity", "method": {"name": "r²SCAN+U (U = 1.7 eV on Mn)", "program": "The DFT code and BoltzTraP2 26.3.1", "known_error": "In our tests on 28 metals, its plasma frequencies missed the measured ones by 13% in the median and were mostly too high, most of all in the magnets Fe and FeSn, at 1.7 and 2.6 times the measured."}, "notes": ["BoltzTraP2 interpolated the bands from 1330 irreducible k-points. The sums over the Fermi surface are at 300 K, without spin–orbit coupling. The plasma frequency is Drude's, unscreened. All electrons are taken to have one mean free path λ, which isn't calculated. Correlations that make electrons heavier are left out.", "In reality an actinide's 5f bands are much changed by spin–orbit coupling and by correlation, which are left out, so these figures are only a rough guide wherever those bands reach the Fermi level.", "These figures depend on the U, and this method can leave a real Mott insulator metallic.", "These are the figures of the magnetic order that is given, and can change much with that order.", "The remaining notes are on the crystal's structure and ground state.", "Nearly all the compounds of Am from which the hull is built are copies of like elements' compounds, so a missing competing phase is likelier than usual.", "A partly filled 5f shell has several states in r²SCAN, and a calculation can end in one that is up to 0.1 eV per atom above the lowest, with another gap and another ranking of the magnetic orders. In our tests against measurement, r²SCAN bound trivalent americium too weakly, by about 0.8 eV for each Am atom, and tetravalent by 0.4. So it can make americium divalent where it really isn't.", "The ground state's moments on americium are the spins alone, without the orbital moments that spin–orbit coupling brings. In trivalent americium, the usual kind, the orbital moment cancels the spin, so americium may really have no moment.", "r²SCAN puts the filled 5f levels of americium too high and the empty ones too low, which can close a gap, and then makes its magnetic order unreliable.", "r²SCAN+U can choose the wrong magnetic order, or give one to a crystal that really has none."], "caution": "The crystal's structure or ground state is in some doubt; see the notes after the results.", "structure": {"origin_choice": 2, "cell": {"a": 10.127}, "sites": [["Mn", "16c", 0, 0, 0], ["Am", "16d", 0.5, 0.5, 0.5], ["O", "8b", 0.375, 0.375, 0.375], ["O", "48f", 0.332, 0.125, 0.125]], "relaxed_in": "r²SCAN+U (U = 1.7 eV on Mn)", "starting_structure": "a guess, made by putting other elements into another crystal's structure, with its cell estimated from like compounds, by learned potentials and a fit to DFT's volumes"}, "values": {"plasma_frequency_eV": 1.41, "rms_fermi_velocity_1e5_m_per_s": 1.44, "resistivity_times_mean_free_path_1e-16_ohm_m2": 38.4, "spin_polarisation_of_current_percent": 100}, "ground_state": {"method": "r²SCAN+U", "program": "dft", "energy_above_hull_meV_per_atom": 46, "magnetic_order": "ferromagnetic"}, "notes_on_the_results": {"notes": ["The mean plasma frequency is 1.41 eV for the majority spin and 0.00 eV for the minority spin, which add in squares. In these sums the two spins have 0.43 and 0.00 states per eV and atom. With one relaxation time, the current's spin polarisation is 100%, in favour of the majority spin.", "The remaining notes are on the crystal's structure and ground state.", "The Mn ions lie on a symmetry axis and, by a rough count from the net moment, may have their d level partly filled, and no run started from a Jahn–Teller distortion that alternates from ion to ion. So r²SCAN+U could have missed a gap that needs such a distortion, or an order of the orbitals or charges.", "The crystal comes out as a metal with its U, which suits insulators: a U favours moments, and an order of charges or orbitals that would open a gap can be missed."]}, "run_times": {"this_property": ["r²SCAN+U single point with band energies, 15 runs (22 atoms, 7×7×7 k-mesh, spin-polarised): from 17 s (bands at 20 k-points) to 3.2 min (bands at 320 k-points) on 16 vCPUs, summing to 28 min.", "BoltzTraP2, band interpolation and Boltzmann transport, 6 runs (22 atoms, 10 bands): from 4 s (20 irreducible k-points) to 32 s (1,330 irreducible k-points) on 4 vCPUs, summing to 60 s.", "Together these used 7.5 vCPU-hours."]}}